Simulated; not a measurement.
{"material": "amorphous Ti₀.₇Nb₀.₃O₁.₈₄N₀.₂ on GaN", "family": "amorphous insulators on GaN and silicon carbide", "design": {"channel": "GaN", "host": "Ti", "guest": "Nb", "share": 0.3, "nitrogen": 0.1}, "what": "band alignment of amorphous Ti₀.₇Nb₀.₃O₁.₈₄N₀.₂ on GaN(0001)", "method": "The line-up is the mean of 10 stacks in r²SCAN, and the insulator's edges are the median of 6 vibrating cells in dielectric-dependent PBE0. All were quenched with the learned potential PET-MAD. The channel's edges are HSE06's, with spin–orbit coupling. The code is our DFT code, but for the channel's lattice and spin–orbit shift and the permittivity, which are VASP's. The interfaces are abrupt, with no interlayer. A stack has a gap if r²SCAN gives it over 0.3 eV at its one k-point. The others are averaged in, and the barriers are unsound if they are the majority. The optical permittivity is from r²SCAN in VASP.", "check_against_measurements": {"summary": "Barriers for holes were compared with 18 photoemission values from three groups, mostly of simple oxides on GaN. A change of insulator within one group's values was 0.63 eV off, against 1.03 eV for predicting no change, but among the metal oxides alone it was hardly better than predicting no change. Barriers for electrons failed the same check (1.6 eV off, no better than no change), and oxynitrides, the interface's own dipole and the other properties are unchecked.", "properties": {"barrier for holes": {"bar": "missed, with an error in a change of 0.63 eV, where 0.5 was allowed and predicting no change gives 1.03", "least_change_taken_as_resolved": "0.65 eV"}}, "failed": {"barrier for electrons": "an error in a change of 1.63 eV, against a bar of 0.50 and 1.60 for predicting no change"}}, "known_limit": "Against 12 measured cases on GaN and SiC, ten of this method's conduction edges were within about 0.8 eV, as often high as low. MgO's was about 3 eV too low, and that of an oxide of Al and Ti 1.5 eV too high. So a change in the barrier for electrons between insulators was no better than predicting none.", "caveats": ["By our own rule, a cell is partly crystallised if its cations' strongest Bragg peak is over half a perfect crystal's. Glassy ones have 0.15 to 0.4 of it, and some lie between.", "The hybrid's gaps of these glasses can miss those of real films by about 2 eV either way. Silica's is 9.9 eV against a measured 8.9 (Afanas'ev and Stesmans, 2000), and MgO's barriers on GaN are 2.3 eV for holes and 0.1 for electrons, against a measured 1.2 and 2.8 (Supardan and colleagues, 2019)."], "against_photoemission": "This very pair wasn't compared. In the check's TiO₂ on GaN, the insulator's conduction edge over the channel's valence edge is 0.53 eV above one group's measured value, and the barrier for holes is 0.34 eV above one group's measured value. Nitrogen moves the valence edge, and this design may miss by another amount.", "percent_of_stacks_with_a_gap": 100.0, "channel_gap_ev": 3.154, "values": {"electron_barrier_ev": 0.536, "hole_barrier_ev": 0.41, "insulator_gap_ev": 4.1, "density_g_cm3": 3.702, "optical_permittivity": 4.963}, "standard_errors_of_sampling": {"electron_barrier_ev": 0.086, "hole_barrier_ev": 0.086, "insulator_gap_ev": 0.102, "density_g_cm3": 0.063, "optical_permittivity": 0.115}, "partly_crystallised_but_counted_with_the_rest": {"stacks": "0 of 10", "cells_of_the_glass": "0 of 6"}, "definitions": "The barrier for holes is the channel's valence edge less the insulator's, and that for electrons is the insulator's conduction edge less the channel's. By our own rule, the glass's valence edge passes over one filled level for every 20 anions, which in oxides usually puts it 0.2 to 0.7 eV under the highest, and with nitrogen can put it further. Its conduction edge passes over up to as many empty levels that are spread over fewer than ten atoms.", "run_times": ["r²SCAN and HSE06 on the channel's crystal in our DFT code (4 atoms): 11 s on 16 vCPUs (Intel Xeon).", "melt, quench and vibrations of the glass with PET-MAD, 6 runs (101 atoms): 1,855 to 2,249 s each on 4 vCPUs (AMD EPYC).", "r²SCAN relaxation of the glass in our DFT code, 6 runs (101 atoms): 320 to 1,122 s each on 16 vCPUs (Intel Xeon).", "levels of the glass in our DFT code, once with HSE06 and twice with dielectric-dependent PBE0, 6 runs (101 atoms): 328 to 439 s each on 16 vCPUs (Intel Xeon).", "melt and quench of the insulator on the channel with PET-MAD, 10 runs (289 atoms): 892 to 1,860 s each on 16 vCPUs (AMD EPYC, Intel Xeon).", "r²SCAN relaxation of the stack in our DFT code, 10 runs (379 atoms): 463 to 1,381 s each on 16 vCPUs (Intel Xeon)."]}